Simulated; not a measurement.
{"formula": "Zr3TeI7", "space_group": "P3m1", "property": "orbital make-up of the electronic states", "method": {"name": "r²SCAN+rVV10, with Löwdin's projections of the states", "program": "our DFT code", "known_error": "In our tests on 61 crystals, our DFT code and VASP agreed within 0.05 eV on a centre and 1 point on a share nine times in ten, but another choice of orbitals often changes a share by 10 to 60% of itself, and typically moves a centre by 0.1 eV, or by 0.3 for an early metal's d and 0.7 for a metal's p."}, "notes": ["Our DFT code projects the states on free atoms' orbitals, made orthogonal by Löwdin's method, and our own script averages over energy, so counts and shares are approximate.", "A shell's centre is the mean energy of the middle 80% of its filled states, over all its element's atoms, and its marks are the means around their 10% and 90% points. Its count includes its share of the bonds, so a formally empty shell has one too.", "Energies are from the valence-band top, and states are counted down to −17 eV. A shell may have gaps between its marks, so its centre is a mean and needn't be a level. Weight in a distant band can pull a mark far out, and the centre too.", "The shares of the highest filled and the lowest empty state are means over any states that are degenerate with them. Those within 0.3 eV can differ, since a flatter band nearby can outweigh that state.", "The rest of the states lies in shells that aren't named, such as most elements' outer s, or in no orbital, as between the atoms. Most metals' empty p shells aren't projected on, so their neighbours' counts and shares take in part of that weight.", "These states are calculated without spin–orbit coupling, which would split I 5p and Te 5p.", "The remaining notes are on the crystal's structure and ground state.", "Without a U, the gap in r²SCAN+rVV10 of a compound with moments on an open d shell can be several times too narrow.", "r²SCAN+rVV10 can choose the wrong magnetic order, or give one to a crystal that really has none."], "values": {"filled_shells": {"Zr 4d": {"electrons_per_atom": 2.9, "centre_eV": -2.51, "lower_mark_eV": null, "upper_mark_eV": -0.1}, "Te 5s": {"electrons_per_atom": 1.8, "centre_eV": -10.92, "lower_mark_eV": -11.0, "upper_mark_eV": -8.3}, "Te 5p": {"electrons_per_atom": 4.3, "centre_eV": -2.44, "lower_mark_eV": -4.3, "upper_mark_eV": -1.3}, "I 5p": {"electrons_per_atom": 5.2, "centre_eV": -3.17, "lower_mark_eV": -4.6, "upper_mark_eV": -1.7}}, "shares_within_0.3_eV_of_the_valence_band_top_percent": {"Zr 4d": 82, "I 5p": 10, "Te 5p": 5, "the rest": 3}, "shares_within_0.3_eV_of_the_conduction_band_bottom_percent": {"Zr 4d": 82, "I 5p": 8, "Te 5p": 5, "the rest": 5}, "shares_of_the_highest_filled_state_percent": {"Zr 4d": 83, "I 5p": 10, "Te 5p": 4, "the rest": 3}, "shares_of_the_lowest_empty_state_percent": {"Zr 4d": 80, "I 5p": 10, "Te 5p": 3, "the rest": 6}, "other_spins_edge_below_the_valence_band_top_eV": 1.13, "other_spins_edge_above_the_conduction_band_bottom_eV": 0.38, "top_and_bottom_have_opposite_spins": true}, "structure": {"cell": {"a": 8.063, "c": 6.976}, "sites": [["Zr", "3d", 0.1444, 0.8556, 0], ["Te", "1a", 0, 0, 0.286], ["I", "1b", "1/3", "2/3", 0.767], ["I", "3d", 0.5002, 0.4998, 0.2273], ["I", "3d", 0.831, 0.169, 0.735]], "relaxed_in": "r²SCAN+rVV10", "starting_structure": "a calculated one from the Alexandria database"}, "ground_state": {"method": "r²SCAN+rVV10", "program": "our DFT code", "energy_above_hull_meV_per_atom": 9, "magnetic_order": "ferromagnetic"}, "notes_on_the_results": {"notes": ["Part of Zr 4d lies far down, among the s bands, which pull its lower mark down to −7.1 eV, so that isn't given as a value."]}, "run_times": {"this_property": ["Our DFT code, r²SCAN+rVV10 single point with density of states (11 atoms, 5×5×5 k-mesh, 8×8×8 k-mesh for the density of states, spin-polarised): 2.7 min on 16 vCPUs (Intel Xeon)."]}}